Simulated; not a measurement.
{"film": "amorphous Ga–Zn oxide (Ga:Zn = 1:5)", "defect": "one H in an oxygen vacancy", "method": "Plane-wave PAW DFT in VASP 6.6.1, with the potentials In_d, Ga_d_GW, Zn, O and H, at 450 eV, in a periodic amorphous cell of about 72 metal atoms, made self-consistent at the one k-point (¼, ¼, ¼). Each run begins with a rough one in PBEsol, which in a charged cell gives a BRMIX warning, as it starts from neutral atoms. Every run is a single point at a structure that r²SCAN relaxed in our DFT code, in a cell that a learned potential had quenched. A defect's structure is a minimum from a search about one site. It needn't be the lowest there, nor its charge the stable one. The cell has one defect for about 100 O, and a uniform background cancels any charge. Its O are matched to the perfect film's by the least movement, which also names any vacant site, and a distance from the defect is from the nearest of that site and its H. r²SCAN and LAK are meta-GGAs, and HSE06 is a screened hybrid. A shift is a core electron's binding energy, as XPS sees it, less its element's mean in the perfect cell. An initial-state shift has no hole, and is that of the depth of r²SCAN's 1s level, for the metals too. A shift with the hole comes from the cost in total energy of taking an electron from one atom's O 1s, In 3d, Ga 2p or Zn 2p shell and out of the cell, while the valence electrons relax, without spin, and the atoms and the other core electrons are held. That cost less the 1s level's depth is set against its mean over eight O, or two atoms of that metal, drawn at random from the perfect cell, and the difference is added to the initial-state shift. A defect's cell is aligned with the perfect one on the levels of the half of the atoms that lie furthest from the defect. The atoms described are any hydroxyl's O, the nearest metal to any H on metal and, where electrons are trapped, the nearby metal or pair of metals whose spheres gain most s electrons in r²SCAN. Beside an H, those must also match the metals that hold the electrons in our DFT code. If that leaves no O or no metal, the most changed one is added, which is that within 4 Å whose 1s level the defect moves most, up or down. In, Ga and Zn count as bonded to O within 2.65, 2.35 and 2.5 Å, and to H within 2.45, 2.2 and 2.25, and H to O within 1.3.", "film's_making": "The film is modelled by 7 cubic, periodic and stoichiometric cells of 150 atoms, with no surface and no hydrogen of their own. A learned potential cooled each from a melt, at 30 K/ps from 1,900 to 700 K, at no pressure. Most compositions were cooled more slowly, but those like this one then tend to crystallise. 1 more of this film's cells was dropped for beginning to crystallise. r²SCAN relaxed the cells to zero pressure, though a cube keeps a shear stress of about 1 GPa, and aged them: it put a vacancy (neutral, and +2) or a proton at each O, or a hydride beside each metal atom, relaxed, undid that and relaxed again, and kept any form that was over 0.04 eV lower with no O–O or metal–metal bond. A wider search can still find lower ones. A sputtered or ALD film isn't made so, and its structure may differ.", "known_errors": "An initial-state shift can have the wrong sign beside a defect: in our first 450 or so defects, r²SCAN's hole added 0.4 to 1.0 eV at a hydroxyl, and took 0.3 to 1.0 eV from a metal with trapped electrons, 0.2 ± 0.1 from a hydride's metal and 0.1 ± 0.2 from an O beside a vacancy. Beside a charged defect that was alone, with no free carriers, the shifts would be roughly 0.2 eV higher for each positive charge and lower for each negative one, which can be 100% of them, and that isn't added. The few drawn atoms leave the zero of the shifts with a hole unsure by about 0.04 eV, or 8% of a shift of 0.5 eV. In five defects' cells, a cutoff of 600 eV or four k-points moved r²SCAN's shifts by at most 0.01 eV, or 2% of their mean size. Between gases, such shifts were within about 5% of those of PySCF with all electrons, though each metal had only two or three gases. No larger cell was tried, and no second code has repeated a film.", "lab_check": "Against hydroxyls' measured O 1s shifts in eight crystalline hydroxides and oxyhydroxides, r²SCAN's were 14% (0.16 eV) off on average, mostly too small, which passes our bar of 25%. LAK's and HSE06's were 12% off. In amorphous InGaZnO₄, ZnGa₂O₄ and ZnAl₂O₄, seven separations of O 1s from a metal's line, less the same in that metal's own oxide, were 92% (0.23 eV) off in r²SCAN, which misses that bar, though the sources themselves scatter by 0.1 to 0.3 eV. The shifts of metal–metal bonds in GaSe and InSe had the right sign and were 33% too small, but are too few for a test. No shift at a vacancy or a hydride was checked.", "series": "XPS shifts: single H atoms in oxygen vacancies in amorphous Ga–Zn oxide (Ga:Zn = 1:5)", "cell": {"name": "cell 3, site 90", "atoms_with_no_defect": "Ga12 Zn60 O78", "side_Å": 12.41, "film's_density_g/cm³": 5.27}, "charge": "−1", "hydrogen_is": "H on metal", "metals_about_the_vacant_site_in_the_perfect_film": "Zn4", "atoms_within_4_Å_of_the_defect_or_described_below,_by_their_numbers_in_this_cell,_xyz_in_Å": "the vacant site: 0.29 1.53 1.85; H 149: 0.00 0.00 0.00; Zn 45: 1.06 1.24 0.46; Zn 38: 0.21 3.12 2.12; Zn 22: -1.31 1.20 1.00; Zn 49: -1.69 -1.02 -0.57; Zn 58: 0.63 1.28 4.10; O 76: -0.48 -0.52 -2.39; Ga 2: -0.64 1.32 -2.07; O 116: -2.07 1.18 -0.91; O 127: -1.96 -0.55 1.53; O 117: -2.16 2.69 1.87; Zn 19: 0.76 -1.94 -1.77; O 124: 0.80 2.24 -1.40; O 109: -0.24 3.04 4.15; O 126: 2.46 0.82 3.47; O 119: 2.70 0.24 0.71; O 113: -0.55 -2.78 -0.53; O 85: 0.79 -1.96 2.22; O 79: -0.32 4.35 0.56; Zn 13: 2.31 -0.85 2.32; Zn 44: 3.45 1.71 1.93; Ga 0: -0.84 -1.40 2.77; O 128: 2.86 3.22 0.79; O 141: -0.43 -0.48 4.38; O 131: 2.53 -1.93 -1.10; Zn 39: 1.49 3.88 -0.45; Zn 71: 0.63 -3.37 0.95; O 107: 1.39 4.77 2.92; Ga 1: 3.63 -0.54 -0.71; Zn 55: -2.27 4.26 0.75", "about_this_form": ["This form is a minimum in r²SCAN, but not in HSE06. Relaxing it in HSE06 in our DFT code led to another structure, with a move of 0.8 Å and a formation energy about 0.2 eV lower. All values here, HSE06's included, are at r²SCAN's structure.", "A wider search in r²SCAN has since found a lower form at this site and charge.", "In r²SCAN this form's highest filled level lies over the conduction edge or within 0.3 eV of it, so in a larger cell the band may take its electrons.", "Its H is bonded as at charge +1, and metals nearby trap the two further electrons. Except in Ga-rich films with no In, such forms nearly always lie over their site's form at +1 in HSE06, even with the Fermi level at the conduction edge."], "atoms": [{"line": "O 1s of atom 76", "is": "the most changed O within 4 Å", "neighbours_(and_how_many_O_each_metal_has)": "Ga at 1.88 Å (4 O), Zn at 1.95 Å (4 O), Zn at 1.99 Å (4 O), Zn at 2.24 Å (5 O)", "from_the_defect_Å": 2.49, "in_the_perfect_film": "Ga at 1.89 Å (4 O), Zn at 2.00 Å (4 O), Zn at 2.03 Å (4 O), Zn at 2.11 Å (5 O)", "moved_from_there_Å": 0.16, "initial-state_shift_in_r²SCAN_eV": 0.27, "of_which_the_change_from_the_perfect_film_eV": -0.38, "shift_with_the_hole_eV": {"r²SCAN": 0.16, "LAK": 0.15, "HSE06": 0.15}}, {"line": "Zn 2p of atom 45", "is": "the nearest metal to an H on metal", "neighbours": "O at 1.94 and 2.13 Å; H at 1.70 Å; nearest metal Zn at 2.43 Å", "from_the_defect_Å": 1.61, "in_the_perfect_film": "O at 1.89, 1.93, 1.95 and 2.11 Å; nearest metal Zn at 2.66 Å", "moved_from_there_Å": 0.49, "initial-state_shift_in_r²SCAN_eV": 0.96, "of_which_the_change_from_the_perfect_film_eV": 0.95, "shift_with_the_hole_eV": {"r²SCAN": -0.1, "LAK": -0.15, "HSE06": -0.2}}, {"line": "Zn 2p of atom 38", "is": "a metal with a share of the trapped electrons", "neighbours": "O at 2.05, 2.08, 2.18 and 2.42 Å; nearest metal Zn at 2.65 Å", "from_the_defect_Å": 1.62, "in_the_perfect_film": "O at 1.99, 1.99, 2.01, 2.07 and 2.25 Å; nearest metal Zn at 2.81 Å", "moved_from_there_Å": 0.43, "s_electrons_gained_in_r²SCAN": 0.07, "initial-state_shift_in_r²SCAN_eV": 0.56, "of_which_the_change_from_the_perfect_film_eV": 0.75, "shift_with_the_hole_eV": {"r²SCAN": -0.17, "LAK": -0.13, "HSE06": -0.25}}], "other_atoms_within_4_Å": {"columns": "the atom (and its neighbours), its distance from the defect in Å, its initial-state shift in r²SCAN, and the change in that from the perfect film, in eV", "rows": ["Zn 22 (3 O and 1 H, was 4 O) 1.84 0.39 0.60", "Zn 49 (5 O and 1 H, was 5 O) 2.05 0.17 0.06", "Zn 58 (4 O, was 5 O) 2.29 0.41 0.53", "Ga 2 (4 O) 2.54 0.10 -0.19", "O 116 (GaZn3) 2.55 0.04 -0.23", "O 127 (GaZn3) 2.55 -0.18 -0.14", "O 117 (Zn4) 2.71 0.01 -0.15", "Zn 19 (4 O) 2.74 0.15 -0.03", "O 124 (GaZn3) 2.76 -0.13 -0.35", "O 109 (GaZn3) 2.80 0.09 0.14", "O 126 (Zn4) 2.80 0.03 0.17", "O 119 (GaZn3) 2.81 -0.32 0.06", "O 113 (Zn4) 2.88 0.08 0.01", "O 85 (GaZn2) 3.06 -0.33 0.02", "O 79 (GaZn3) 3.16 -0.06 -0.28", "Zn 13 (4 O) 3.16 -0.55 0.14", "Zn 44 (5 O) 3.17 -0.39 -0.19", "Ga 0 (4 O) 3.22 -0.33 0.01", "O 128 (Zn4, was Zn5) 3.25 -0.64 -0.36", "O 141 (GaZn3) 3.31 0.59 0.13", "O 131 (GaZn2) 3.36 -0.35 0.01", "Zn 39 (5 O) 3.50 -0.12 -0.29", "Zn 71 (4 O) 3.56 0.12 -0.01", "O 107 (GaZn3) 3.58 0.06 -0.12", "Ga 1 (4 O) 3.74 -0.16 0.10", "Zn 55 (4 O) 3.90 -0.23 -0.14"]}, "initial-state_shifts_in_r²SCAN_of_the_cell's_77_O": {"mean_change_from_the_perfect_film_of_the_15_within_4_Å_eV": -0.1, "greatest_eV": {"here": 0.77, "at_the_same_sites_in_the_perfect_film": 0.77}, "number_over_+0.8_eV": {"here": 0, "at_the_same_sites_in_the_perfect_film": 0}}, "rough_addition_to_the_shifts_beside_the_defect_if_it_were_alone,_with_no_background_or_free_carriers,_as_a_point_charge_in_the_film's_calculated_static_permittivity_eV": -0.25, "mean_seconds_for_one_hole_on_16_vCPUs,_with_the_last_two_starting_from_r²SCAN's_orbitals": {"the start in PBEsol": 157, "r²SCAN": 168, "LAK": 272, "HSE06": 1799}, "run_times": ["r²SCAN ground state, with core levels and field gradients, in VASP, 2 runs (150 atoms): 329 to 406 s each on 16 vCPUs (AMD EPYC, Intel Xeon).", "single points with a core hole in r²SCAN, then LAK, then HSE06, in VASP, 3 runs (150 atoms): 2,138 to 2,555 s each on 16 vCPUs (AMD EPYC, Intel Xeon).", "LAK ground state, with core levels and field gradients, in VASP (150 atoms): 688 s on 16 vCPUs (Intel Xeon).", "HSE06 ground state, with core levels and field gradients, in VASP (150 atoms): 4,079 s on 16 vCPUs (AMD EPYC)."]}